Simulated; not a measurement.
{"formula": "SrMgCo2Ge2", "space_group": "P-3m1", "property": "relaxed structure and formation energy", "method": {"name": "r²SCAN", "program": "dft", "known_error": "On magnetic metals in our tests, it missed measured formation enthalpies by 0.08 eV per atom and volumes by 2% on average. Its competing phases and elements may have used any of our builds. Put on one zero, their energies agreed within 0.13 meV per atom in nine of ten, but about one magnetic run in fifty ended in another state."}, "notes": ["A learned potential took the relaxation's first steps, and DFT finished it. No distortion of lower symmetry was looked for, except any that an order of spins or orbitals brings, so the crystal may be unstable against one.", "The hull is built from a list of measured and predicted phases of these elements, in the same method. Most of those were relaxed by a learned potential and then loosely by DFT, which in a few left the potential's cell as it was.", "In our tests the cohesive energies of 22 transition metals missed by 0.4 eV per atom on average, and a compound carries its elements' errors in proportion.", "The states at the Fermi level are averaged over about 0.1 eV.", "Our list of phases has no other structure of this formula, so none was compared.", "r²SCAN puts the magnetic metals Cr, Fe and Co too low in energy beside many of their compounds, so one that has been made can seem unstable, most of all where that element is among its competing phases. In our tests, the formation energies of CoSb, Co₂P, Zr₂Co, HfCo₂, FeGe, FeSi and Cr₃Si lay about 0.1 to 0.2 eV per atom above measured ones, but those of Pt's alloys with Cr or Fe (CrPt₃, FePt, FePt₃ and Fe₃Pt) lay about as far below.", "r²SCAN can give a metal moments that are too large, or that the real one lacks, and can choose the wrong order."], "caution": "Some of these results are doubtful; see the notes after them.", "values": {"formation_energy_eV_per_atom": -0.303, "energy_above_hull_meV_per_atom": 67, "cohesive_energy_eV_per_atom": 3.76, "band_gap_eV": 0.0, "states_at_fermi_level_per_eV_per_atom": 0.5, "unenhanced_sommerfeld_coefficient_mJ_per_K2_per_mol_of_atoms": 1.17, "density_g_per_cm3": 5.64, "volume_Å3_per_atom": 18.41, "magnetic_order": "antiferromagnetic", "kind_of_order_is_decided_in_this_method": true, "net_moment_μB_per_formula_unit": 0.0, "dimensions_of_bonding": 3, "is_polar": false, "nearest_neighbours_Å": {"Co–Ge": 2.43, "Mg–Co": 2.6, "Sr–Ge": 3.25}, "neighbours": {"Sr": "6 Ge at 3.25 Å and 6 Co at 3.61 Å", "Mg": "6 Co at 2.60 Å and 6 Ge at 2.83 Å", "Co": "4 Ge (1 at 2.43 and 3 at 2.47 Å), 3 Mg at 2.60 Å, 3 Co at 3.08 Å and 3 Sr at 3.61 Å", "Ge": "4 Co (1 at 2.43 and 3 at 2.47 Å), 3 Mg at 2.83 Å and 3 Sr at 3.25 Å"}, "shortest_distances_of_other_pairs_Å": {"Sr–Mg": 3.65, "Ge–Ge": 3.81}, "lowest_mixture_of_other_formulas": [{"formula": "SrCo2Ge2", "space_group": "I4/mmm", "share_of_atoms": 0.417, "formation_energy_eV_per_atom": -0.362, "structure_is_from": "the Materials Project"}, {"formula": "SrMg2Ge2", "space_group": "I4/mmm", "share_of_atoms": 0.417, "formation_energy_eV_per_atom": -0.526, "structure_is_by_analogy": true}, {"formula": "Co", "share_of_atoms": 0.167}], "energy_above_that_mixture_meV_per_atom": 67}, "structure": {"cell": {"a": 4.181, "c": 7.297}, "sites": [["Sr", "1a", 0, 0, 0], ["Mg", "1b", 0, 0, 0.5], ["Co", "2d", "1/3", "2/3", 0.3688], ["Ge", "2d", "1/3", "2/3", 0.7019]], "relaxed_in": "r²SCAN", "before_relaxation": {"source": "a calculated one from the Alexandria database", "space_group": "P-3m1", "cell": {"a": 4.174, "c": 7.271}, "sites": [["Sr", "1a", 0, 0, 0], ["Mg", "1b", 0, 0, 0.5], ["Co", "2d", "1/3", "2/3", 0.3737], ["Ge", "2d", "1/3", "2/3", 0.7037]]}}, "notes_on_the_results": {"notes": ["The formation energy is relative to fcc Sr (ferromagnetic in r²SCAN, unlike the real metal; the moments lower that metal by about 8 meV per Sr atom), hcp Mg, ferromagnetic fcc Co (lower in r²SCAN than its usual form) and diamond Ge.", "In its magnetic order, a distortion strains the crystal by up to 0.4% and shifts atoms by up to 0.02 Å, which is averaged out in the structure that is given."]}, "run_times": {"relaxation_and_ground_state": ["The learned potential PET-OMat, first guess at the structure, which DFT may not use (6 atoms): 12 s on 4 vCPUs (AMD EPYC).", "r²SCAN single point, 9 runs: from 8 s (6 atoms, 144 k-points, spin-polarised) to 32 s (6 atoms, 1,152 k-points, spin-polarised) on 4 vCPUs (AMD EPYC), summing to 2.7 min.", "r²SCAN single point, 8 runs (spin-polarised): from 8 s (12 atoms, 288 k-points, light settings) to 32 s (12 atoms, 576 k-points) on 16 vCPUs (AMD EPYC), summing to 2.5 min.", "r²SCAN relaxation, 4 runs (spin-polarised): from 14 s (6 atoms, 450 k-points, 6 steps) to 21 s (6 atoms, 1,152 k-points, 5 steps) on 16 vCPUs (AMD EPYC), summing to 74 s.", "r²SCAN single point with band energies (12 atoms, 576 k-points, bands at 282 k-points, spin-polarised): 65 s on 16 vCPUs (AMD EPYC).", "Together these used 89 vCPU-minutes."]}}